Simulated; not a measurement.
{"formula": "Sc4AlC2S", "space_group": "P-6m2", "property": "relaxed structure and formation energy", "method": {"name": "r²SCAN", "program": "dft", "known_error": "On alloys and other crystals with few anions or none in our tests, it missed measured formation enthalpies by 0.05 eV per atom and volumes by 1.5% on average. Its competing phases and elements may have used any of our builds. Put on one zero, their energies agreed within 0.13 meV per atom in nine of ten, but about one magnetic run in fifty ended in another state."}, "notes": ["A learned potential took the relaxation's first steps, and DFT finished it. No distortion of lower symmetry was looked for, except any that an order of spins or orbitals brings, so the crystal may be unstable against one.", "The hull is built from a list of measured and predicted phases of these elements, in the same method. Most of those were relaxed by a learned potential and then loosely by DFT, which in a few left the potential's cell as it was.", "In our tests the cohesive energies of 22 transition metals missed by 0.4 eV per atom on average, and a compound carries its elements' errors in proportion.", "The states at the Fermi level are averaged over about 0.1 eV.", "A label such as Sc1 counts that element's sites, in the structure's order.", "Our list of phases has no other structure of this formula, so none was compared."], "values": {"formation_energy_eV_per_atom": -1.018, "energy_above_hull_meV_per_atom": 90, "cohesive_energy_eV_per_atom": 5.75, "band_gap_eV": 0.0, "states_at_fermi_level_per_eV_per_atom": 0.3, "unenhanced_sommerfeld_coefficient_mJ_per_K2_per_mol_of_atoms": 0.71, "density_g_per_cm3": 3.28, "volume_Å3_per_atom": 16.64, "magnetic_order": "none", "dimensions_of_bonding": 3, "is_polar": false, "nearest_neighbours_Å": {"Sc–C": 2.3, "Sc–S": 2.64, "Sc–Al": 3.18}, "neighbours": {"Sc1": "3 C at 2.31 Å, 3 S at 2.64 Å and 10 Sc (3 at 3.13, 6 at 3.38 and 1 at 3.55 Å) [ScC₃S₃ octahedron, angles 80 to 94°]", "Sc2": "3 C at 2.30 Å, 9 Sc (3 at 3.13 and 6 at 3.38 Å) and 3 Al at 3.18 Å", "Al": "6 Sc at 3.18 Å", "C": "6 Sc (3 at 2.30 and 3 at 2.31 Å)", "S": "6 Sc at 2.64 Å"}, "shortest_distances_of_other_pairs_Å": {"Al–Al": 3.38}, "lowest_mixture_of_other_formulas": [{"formula": "Sc2CS", "space_group": "R-3m", "share_of_atoms": 0.5, "formation_energy_eV_per_atom": -1.551, "structure_is_from": "Alexandria"}, {"formula": "Sc3AlC", "space_group": "Pm-3m", "share_of_atoms": 0.24, "formation_energy_eV_per_atom": -0.695, "structure_is_from": "the Materials Project"}, {"formula": "Sc5Al3C4", "space_group": "P4/mbm", "share_of_atoms": 0.231, "formation_energy_eV_per_atom": -0.649, "structure_is_by_analogy": true}, {"formula": "ScAl2", "space_group": "Fd-3m", "share_of_atoms": 0.029, "formation_energy_eV_per_atom": -0.53, "structure_is_from": "the Materials Project"}], "energy_above_that_mixture_meV_per_atom": 90}, "structure": {"cell": {"a": 3.376, "c": 13.486}, "sites": [["Sc", "2g", 0, 0, 0.3684], ["Sc", "2h", "1/3", "2/3", 0.1864], ["Al", "1a", 0, 0, 0], ["C", "2i", "2/3", "1/3", 0.2763], ["S", "1d", "1/3", "2/3", 0.5]], "relaxed_in": "r²SCAN", "before_relaxation": {"source": "a calculated one from the Open Quantum Materials Database", "space_group": "P-6m2", "cell": {"a": 3.376, "c": 13.486}, "sites": [["Sc", "2g", 0, 0, 0.3679], ["Sc", "2h", "1/3", "2/3", 0.1853], ["Al", "1a", 0, 0, 0], ["C", "2i", "2/3", "1/3", 0.275], ["S", "1d", "1/3", "2/3", 0.5]]}}, "notes_on_the_results": {"notes": ["Through its 3 C and 3 S, Sc1 shares a face with 1 Sc, edges with 9 Sc, and corners with 9 Sc (Sc–C/S–Sc 137 to 179°). Through its 3 C, Sc2 shares edges with 3 Sc, and corners with 9 Sc (Sc–C–Sc 95 to 179°). That count leaves out Al.", "The formation energy is relative to hcp Sc (ferromagnetic in r²SCAN, unlike the real metal; the moments lower that metal by about 40 meV per Sc atom), fcc Al, graphite and orthorhombic S₈.", "No lower state came from starting with parallel or opposed spins. The relaxation ended with a net 0.19 μB in its cell of 8 atoms, which counts as only a trace, so the final run had no spin."]}, "run_times": {"relaxation_and_ground_state": ["The learned potential PET-MAD, first guess at the structure, which DFT may not use (8 atoms): 15 s on 4 vCPUs (AMD EPYC).", "r²SCAN single point, 9 runs (8 atoms): from 10 s (363 k-points, light settings) to 30 s (900 k-points) on 4 vCPUs (Intel Xeon), summing to 2.3 min.", "r²SCAN single point, 3 runs (16 atoms, spin-polarised, light settings): from 18 s (242 k-points) to 38 s (162 k-points) on 16 vCPUs (Intel Xeon), summing to 93 s.", "r²SCAN relaxation, 3 runs (8 atoms, 5 steps): from 12 s (363 k-points, spin-polarised) to 17 s (900 k-points) on 16 vCPUs (Intel Xeon), summing to 45 s.", "r²SCAN single point with band energies (8 atoms, 432 k-points, bands at 144 k-points): 27 s on 4 vCPUs (Intel Xeon).", "Together these used 49 vCPU-minutes."]}}